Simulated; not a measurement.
{"series": "A free film of antipolar orthorhombic (Pbca) HfO2 with (001) faces, at its crystal's own lattice, bare", "what_changes": "the thickness", "about": "These values are gathered from the members' own records, and the series may have further members that aren't given here. A pair of members is compared in the methods that have both. The methods disagree on it if two put it in opposite orders, each by more than any stated margin, and it's otherwise too close to tell if one is within that margin. Signs are counted likewise. A percentage is null where the mean size is within the margin. Agreement between methods doesn't show that they're right.", "quantities": [{"quantity": "the mean surface energy of its two faces, in J/m²", "methods_and_checks": ["Single points, in VASP unless another code is named, on r²SCAN+rVV10 structures that the learned potential PET-MAD searched, at 0 K with static nuclei. One-shot HSE06 is HSE06's energy and levels on r²SCAN+rVV10's orbitals, without self-consistency. r²SCAN+rVV10's bare surface energies, as means over Wulff shapes, against 17 measured on oxides, nearly all by calorimetry on powders: 28% off on average (our mark is 25%), and 7 are too large in size; the changes between them are 79% off (mark 50%), and 37 of 49 go the right way. This missed our marks. The measurements disagree too: monoclinic ZrO2 has 3.45 J/m² by its heat of solution (Radha et al., 2009), and 1.93 by that of adsorbing water (Drazin and Castro, 2015). r²SCAN+rVV10's shifts of the outer atoms, against 18 from diffraction on TiO2, Al2O3, MgO and ZnO: 64% off on average (our mark is 40%), and 12 are too large in size; 16 of 18 have the right sign. This missed our marks. A search with twice the effort, from another seed, found a lower form, by over 0.02 J/m², in 0 of 40 bare films that keep their phase. The largest gain was 0.00 J/m², or 0% of their mean surface energy. The records give the forms so found, but a film with no such start may have missed as much."], "members": [{"member": "2 layers", "note": "It has left its phase, as it was cut."}, {"member": "4 layers", "note": "A film that we count as having left this phase is 0.22 J/m² lower in r²SCAN+rVV10. Any faces with which it leaves its phase are passed over, so its faces needn't be those that it has at other thicknesses. It was cut through a plane of cations, which left at least one face grooved or stepped, with its outer plane only partly filled. Its layers here are equal groups of cations in order of their heights as cut, and one may span two planes.", "r²SCAN+rVV10": 2.193, "r²SCAN": 1.92, "PBEsol": 1.778, "LDA": 2.021, "one-shot HSE06": 1.747}, {"member": "5 layers", "note": "A film that we count as having left this phase is 0.18 J/m² lower in r²SCAN+rVV10. Any faces with which it leaves its phase are passed over, so its faces needn't be those that it has at other thicknesses. It was cut through a plane of cations, which left at least one face grooved or stepped, with its outer plane only partly filled. Its layers here are equal groups of cations in order of their heights as cut, and one may span two planes.", "r²SCAN+rVV10": 2.212, "r²SCAN": 1.929, "PBEsol": 1.774, "LDA": 2.019, "one-shot HSE06": 1.76}, {"member": "6 layers", "note": "A film that we count as having left this phase is 0.16 J/m² lower in r²SCAN+rVV10. Any faces with which it leaves its phase are passed over, so its faces needn't be those that it has at other thicknesses. It was cut through a plane of cations, which left at least one face grooved or stepped, with its outer plane only partly filled. Its layers here are equal groups of cations in order of their heights as cut, and one may span two planes.", "r²SCAN+rVV10": 2.21, "r²SCAN": 1.925, "PBEsol": 1.77, "LDA": 2.014, "one-shot HSE06": 1.754}, {"member": "8 layers", "note": "It was cut through a plane of cations, which left at least one face grooved or stepped, with its outer plane only partly filled. Its layers here are equal groups of cations in order of their heights as cut, and one may span two planes.", "r²SCAN+rVV10": 2.21, "r²SCAN": 1.925, "PBEsol": 1.769, "LDA": 2.013, "one-shot HSE06": 1.752}], "agreement": {"margin": 0.02, "all methods": {"on_each_member's_sign": {"agree": 4, "disagree": 0}, "on_each_pair's_order": {"agree": 0, "disagree": 0, "too_close_to_tell": 6}}, "r²SCAN against r²SCAN+rVV10": {"on_each_member's_sign": {"agree": 4, "disagree": 0}, "on_each_pair's_order": {"agree": 0, "disagree": 0, "too_close_to_tell": 6}, "mean_difference": -0.282, "mean_absolute_difference_as_percent_of_the_mean_size": 12.8, "mean_absolute_difference_in_changes_between_members_as_percent_of_their_mean_size": null}, "PBEsol against r²SCAN+rVV10": {"on_each_member's_sign": {"agree": 4, "disagree": 0}, "on_each_pair's_order": {"agree": 0, "disagree": 0, "too_close_to_tell": 6}, "mean_difference": -0.434, "mean_absolute_difference_as_percent_of_the_mean_size": 19.6, "mean_absolute_difference_in_changes_between_members_as_percent_of_their_mean_size": null}, "LDA against r²SCAN+rVV10": {"on_each_member's_sign": {"agree": 4, "disagree": 0}, "on_each_pair's_order": {"agree": 0, "disagree": 0, "too_close_to_tell": 6}, "mean_difference": -0.19, "mean_absolute_difference_as_percent_of_the_mean_size": 8.6, "mean_absolute_difference_in_changes_between_members_as_percent_of_their_mean_size": null}, "one-shot HSE06 against r²SCAN+rVV10": {"on_each_member's_sign": {"agree": 4, "disagree": 0}, "on_each_pair's_order": {"agree": 0, "disagree": 0, "too_close_to_tell": 6}, "mean_difference": -0.453, "mean_absolute_difference_as_percent_of_the_mean_size": 20.5, "mean_absolute_difference_in_changes_between_members_as_percent_of_their_mean_size": null}}}, {"quantity": "the film's energy over the compound's usual crystal, in meV per cation", "methods_and_checks": ["Single points, in VASP unless another code is named, on r²SCAN+rVV10 structures that the learned potential PET-MAD searched, at 0 K with static nuclei. One-shot HSE06 is HSE06's energy and levels on r²SCAN+rVV10's orbitals, without self-consistency. r²SCAN+rVV10's bare surface energies, as means over Wulff shapes, against 17 measured on oxides, nearly all by calorimetry on powders: 28% off on average (our mark is 25%), and 7 are too large in size; the changes between them are 79% off (mark 50%), and 37 of 49 go the right way. This missed our marks. The measurements disagree too: monoclinic ZrO2 has 3.45 J/m² by its heat of solution (Radha et al., 2009), and 1.93 by that of adsorbing water (Drazin and Castro, 2015). r²SCAN+rVV10's shifts of the outer atoms, against 18 from diffraction on TiO2, Al2O3, MgO and ZnO: 64% off on average (our mark is 40%), and 12 are too large in size; 16 of 18 have the right sign. This missed our marks. A search with twice the effort, from another seed, found a lower form, by over 0.02 J/m², in 0 of 40 bare films that keep their phase. The largest gain was 0.00 J/m², or 0% of their mean surface energy. The records give the forms so found, but a film with no such start may have missed as much."], "members": [{"member": "2 layers", "note": "It has left its phase, as it was cut.", "r²SCAN+rVV10": 1317.3, "r²SCAN": 1111.4, "PBEsol": 1048.3, "LDA": 1278.0, "one-shot HSE06": 959.0, "HSE06": 956.0}, {"member": "4 layers", "note": "A film that we count as having left this phase is 0.22 J/m² lower in r²SCAN+rVV10. Any faces with which it leaves its phase are passed over, so its faces needn't be those that it has at other thicknesses. It was cut through a plane of cations, which left at least one face grooved or stepped, with its outer plane only partly filled. Its layers here are equal groups of cations in order of their heights as cut, and one may span two planes.", "r²SCAN+rVV10": 914.1, "r²SCAN": 823.4, "PBEsol": 764.1, "LDA": 849.2, "one-shot HSE06": 766.2}, {"member": "5 layers", "note": "A film that we count as having left this phase is 0.18 J/m² lower in r²SCAN+rVV10. Any faces with which it leaves its phase are passed over, so its faces needn't be those that it has at other thicknesses. It was cut through a plane of cations, which left at least one face grooved or stepped, with its outer plane only partly filled. Its layers here are equal groups of cations in order of their heights as cut, and one may span two planes.", "r²SCAN+rVV10": 742.4, "r²SCAN": 670.5, "PBEsol": 618.5, "LDA": 684.6, "one-shot HSE06": 628.4}, {"member": "6 layers", "note": "A film that we count as having left this phase is 0.16 J/m² lower in r²SCAN+rVV10. Any faces with which it leaves its phase are passed over, so its faces needn't be those that it has at other thicknesses. It was cut through a plane of cations, which left at least one face grooved or stepped, with its outer plane only partly filled. Its layers here are equal groups of cations in order of their heights as cut, and one may span two planes.", "r²SCAN+rVV10": 622.0, "r²SCAN": 565.1, "PBEsol": 521.2, "LDA": 573.9, "one-shot HSE06": 531.5}, {"member": "8 layers", "note": "It was cut through a plane of cations, which left at least one face grooved or stepped, with its outer plane only partly filled. Its layers here are equal groups of cations in order of their heights as cut, and one may span two planes.", "r²SCAN+rVV10": 472.5, "r²SCAN": 434.8, "PBEsol": 401.4, "LDA": 437.5, "one-shot HSE06": 412.6}], "agreement": {"margin": 3.0, "all methods": {"on_each_member's_sign": {"agree": 5, "disagree": 0}, "on_each_pair's_order": {"agree": 10, "disagree": 0}}, "r²SCAN against r²SCAN+rVV10": {"on_each_member's_sign": {"agree": 5, "disagree": 0}, "on_each_pair's_order": {"agree": 10, "disagree": 0}, "mean_difference": -92.6, "mean_absolute_difference_as_percent_of_the_mean_size": 11.4, "mean_absolute_difference_in_changes_between_members_as_percent_of_their_mean_size": 18.7}, "PBEsol against r²SCAN+rVV10": {"on_each_member's_sign": {"agree": 5, "disagree": 0}, "on_each_pair's_order": {"agree": 10, "disagree": 0}, "mean_difference": -143.0, "mean_absolute_difference_as_percent_of_the_mean_size": 17.6, "mean_absolute_difference_in_changes_between_members_as_percent_of_their_mean_size": 22.5}, "LDA against r²SCAN+rVV10": {"on_each_member's_sign": {"agree": 5, "disagree": 0}, "on_each_pair's_order": {"agree": 10, "disagree": 0}, "mean_difference": -49.0, "mean_absolute_difference_as_percent_of_the_mean_size": 6.0, "mean_absolute_difference_in_changes_between_members_as_percent_of_their_mean_size": 4.0}, "one-shot HSE06 against r²SCAN+rVV10": {"on_each_member's_sign": {"agree": 5, "disagree": 0}, "on_each_pair's_order": {"agree": 10, "disagree": 0}, "mean_difference": -154.0, "mean_absolute_difference_as_percent_of_the_mean_size": 18.9, "mean_absolute_difference_in_changes_between_members_as_percent_of_their_mean_size": 33.0}}}, {"quantity": "the film's gap, in eV", "methods_and_checks": ["Single points, in VASP unless another code is named, on r²SCAN+rVV10 structures that the learned potential PET-MAD searched, at 0 K with static nuclei. One-shot HSE06 is HSE06's energy and levels on r²SCAN+rVV10's orbitals, without self-consistency. The crystals' ionisation energies in HSE06, one-shot or self-consistent, against 9 from photoemission on oxides and GaN: 7% off on average (our mark is 10%), and 3 are too large in size; the changes between them are 71% off (mark 50%), and 24 of 27 go the right way. This missed our marks. A search with twice the effort, from another seed, found a lower form, by over 0.02 J/m², in 0 of 40 bare films that keep their phase. The largest gain was 0.00 J/m², or 0% of their mean surface energy. The records give the forms so found, but a film with no such start may have missed as much. One-shot gaps are wider than self-consistent ones by 10% in TiO2, 32% in CeO2, and within 5% of them in our other compounds that had both."], "members": [{"member": "2 layers", "note": "It has left its phase, as it was cut.", "r²SCAN+rVV10": 5.45, "one-shot HSE06": 6.55, "HSE06": 6.45}, {"member": "4 layers", "note": "A film that we count as having left this phase is 0.22 J/m² lower in r²SCAN+rVV10. Any faces with which it leaves its phase are passed over, so its faces needn't be those that it has at other thicknesses. It was cut through a plane of cations, which left at least one face grooved or stepped, with its outer plane only partly filled. Its layers here are equal groups of cations in order of their heights as cut, and one may span two planes.", "r²SCAN+rVV10": 4.55, "one-shot HSE06": 5.7}, {"member": "5 layers", "note": "A film that we count as having left this phase is 0.18 J/m² lower in r²SCAN+rVV10. Any faces with which it leaves its phase are passed over, so its faces needn't be those that it has at other thicknesses. It was cut through a plane of cations, which left at least one face grooved or stepped, with its outer plane only partly filled. Its layers here are equal groups of cations in order of their heights as cut, and one may span two planes.", "r²SCAN+rVV10": 4.01, "one-shot HSE06": 5.2}, {"member": "6 layers", "note": "A film that we count as having left this phase is 0.16 J/m² lower in r²SCAN+rVV10. Any faces with which it leaves its phase are passed over, so its faces needn't be those that it has at other thicknesses. It was cut through a plane of cations, which left at least one face grooved or stepped, with its outer plane only partly filled. Its layers here are equal groups of cations in order of their heights as cut, and one may span two planes.", "r²SCAN+rVV10": 4.03, "one-shot HSE06": 5.22}, {"member": "8 layers", "note": "It was cut through a plane of cations, which left at least one face grooved or stepped, with its outer plane only partly filled. Its layers here are equal groups of cations in order of their heights as cut, and one may span two planes.", "r²SCAN+rVV10": 4.03, "one-shot HSE06": 5.23}], "agreement": {"margin": 0.05, "all methods": {"on_each_member's_sign": {"agree": 5, "disagree": 0}, "on_each_pair's_order": {"agree": 7, "disagree": 0, "too_close_to_tell": 3}}, "one-shot HSE06 against r²SCAN+rVV10": {"on_each_member's_sign": {"agree": 5, "disagree": 0}, "on_each_pair's_order": {"agree": 7, "disagree": 0, "too_close_to_tell": 3}, "mean_difference": 1.17, "mean_absolute_difference_as_percent_of_the_mean_size": 26.4, "mean_absolute_difference_in_changes_between_members_as_percent_of_their_mean_size": 7.1}}}, {"quantity": "the crystal's ionisation energy through the film's faces, as their mean, in eV", "methods_and_checks": ["Single points, in VASP unless another code is named, on r²SCAN+rVV10 structures that the learned potential PET-MAD searched, at 0 K with static nuclei. One-shot HSE06 is HSE06's energy and levels on r²SCAN+rVV10's orbitals, without self-consistency. The crystals' ionisation energies in HSE06, one-shot or self-consistent, against 9 from photoemission on oxides and GaN: 7% off on average (our mark is 10%), and 3 are too large in size; the changes between them are 71% off (mark 50%), and 24 of 27 go the right way. This missed our marks. A search with twice the effort, from another seed, found a lower form, by over 0.02 J/m², in 0 of 40 bare films that keep their phase. The largest gain was 0.00 J/m², or 0% of their mean surface energy. The records give the forms so found, but a film with no such start may have missed as much. One-shot gaps are wider than self-consistent ones by 10% in TiO2, 32% in CeO2, and within 5% of them in our other compounds that had both."], "members": [{"member": "2 layers", "note": "It has left its phase, as it was cut."}, {"member": "4 layers", "note": "A film that we count as having left this phase is 0.22 J/m² lower in r²SCAN+rVV10. Any faces with which it leaves its phase are passed over, so its faces needn't be those that it has at other thicknesses. It was cut through a plane of cations, which left at least one face grooved or stepped, with its outer plane only partly filled. Its layers here are equal groups of cations in order of their heights as cut, and one may span two planes.", "r²SCAN+rVV10": 6.76, "one-shot HSE06": 7.52}, {"member": "5 layers", "note": "A film that we count as having left this phase is 0.18 J/m² lower in r²SCAN+rVV10. Any faces with which it leaves its phase are passed over, so its faces needn't be those that it has at other thicknesses. It was cut through a plane of cations, which left at least one face grooved or stepped, with its outer plane only partly filled. Its layers here are equal groups of cations in order of their heights as cut, and one may span two planes.", "r²SCAN+rVV10": 7.85, "one-shot HSE06": 8.61}, {"member": "6 layers", "note": "A film that we count as having left this phase is 0.16 J/m² lower in r²SCAN+rVV10. Any faces with which it leaves its phase are passed over, so its faces needn't be those that it has at other thicknesses. It was cut through a plane of cations, which left at least one face grooved or stepped, with its outer plane only partly filled. Its layers here are equal groups of cations in order of their heights as cut, and one may span two planes.", "r²SCAN+rVV10": 7.88, "one-shot HSE06": 8.64}, {"member": "8 layers", "note": "It was cut through a plane of cations, which left at least one face grooved or stepped, with its outer plane only partly filled. Its layers here are equal groups of cations in order of their heights as cut, and one may span two planes.", "r²SCAN+rVV10": 7.89, "one-shot HSE06": 8.64}], "agreement": {"margin": 0.05, "one-shot HSE06 against r²SCAN+rVV10": {"on_each_member's_sign": {"agree": 4, "disagree": 0}, "on_each_pair's_order": {"agree": 3, "disagree": 0, "too_close_to_tell": 3}, "mean_difference": 0.758, "mean_absolute_difference_as_percent_of_the_mean_size": 10.0, "mean_absolute_difference_in_changes_between_members_as_percent_of_their_mean_size": 0.9}}}, {"quantity": "the mean surface stress, in N/m", "methods_and_checks": ["Single points, in VASP unless another code is named, on r²SCAN+rVV10 structures that the learned potential PET-MAD searched, at 0 K with static nuclei. One-shot HSE06 is HSE06's energy and levels on r²SCAN+rVV10's orbitals, without self-consistency. It hasn't been checked against measurements. A search with twice the effort, from another seed, found a lower form, by over 0.02 J/m², in 0 of 40 bare films that keep their phase. The largest gain was 0.00 J/m², or 0% of their mean surface energy. The records give the forms so found, but a film with no such start may have missed as much."], "members": [{"member": "2 layers", "note": "It has left its phase, as it was cut."}, {"member": "4 layers", "note": "A film that we count as having left this phase is 0.22 J/m² lower in r²SCAN+rVV10. Any faces with which it leaves its phase are passed over, so its faces needn't be those that it has at other thicknesses. It was cut through a plane of cations, which left at least one face grooved or stepped, with its outer plane only partly filled. Its layers here are equal groups of cations in order of their heights as cut, and one may span two planes.", "r²SCAN+rVV10": -0.21}, {"member": "5 layers", "note": "A film that we count as having left this phase is 0.18 J/m² lower in r²SCAN+rVV10. Any faces with which it leaves its phase are passed over, so its faces needn't be those that it has at other thicknesses. It was cut through a plane of cations, which left at least one face grooved or stepped, with its outer plane only partly filled. Its layers here are equal groups of cations in order of their heights as cut, and one may span two planes.", "r²SCAN+rVV10": 0.13}, {"member": "6 layers", "note": "A film that we count as having left this phase is 0.16 J/m² lower in r²SCAN+rVV10. Any faces with which it leaves its phase are passed over, so its faces needn't be those that it has at other thicknesses. It was cut through a plane of cations, which left at least one face grooved or stepped, with its outer plane only partly filled. Its layers here are equal groups of cations in order of their heights as cut, and one may span two planes.", "r²SCAN+rVV10": 0.08}, {"member": "8 layers", "note": "It was cut through a plane of cations, which left at least one face grooved or stepped, with its outer plane only partly filled. Its layers here are equal groups of cations in order of their heights as cut, and one may span two planes.", "r²SCAN+rVV10": 0.09}]}]}